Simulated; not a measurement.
{"formula": "Sc2ZnGa3", "space_group": "Fmmm", "property": "relaxed structure and formation energy", "method": {"name": "r²SCAN", "program": "dft", "known_error": "On alloys and other crystals with few anions or none in our tests, it missed measured formation enthalpies by 0.05 eV per atom and volumes by 1.5% on average. Its competing phases and elements may have used any of our builds. Put on one zero, their energies agreed within 0.13 meV per atom in nine of ten, but about one magnetic run in fifty ended in another state."}, "notes": ["A learned potential took the relaxation's first steps, and DFT finished it. No distortion of lower symmetry was looked for, except any that an order of spins or orbitals brings, so the crystal may be unstable against one.", "The hull is built from a list of measured and predicted phases of these elements, in the same method. Most of those were relaxed by a learned potential and then loosely by DFT, which in a few left the potential's cell as it was.", "In our tests the cohesive energies of 22 transition metals missed by 0.4 eV per atom on average, and a compound carries its elements' errors in proportion.", "The states at the Fermi level are averaged over about 0.1 eV.", "A label such as Sc1 counts that element's sites, in the structure's order.", "The formation energy is relative to hcp Sc (ferromagnetic in r²SCAN, unlike the real metal; the moments lower that metal by about 40 meV per Sc atom), hcp Zn and α-Ga."], "structure": {"cell": {"a": 6.606, "b": 8.536, "c": 14.782}, "sites": [["Sc", "8f", 0.25, 0.25, 0.25], ["Sc", "8g", 0.2497, 0, 0], ["Zn", "8i", 0, 0, 0.3333], ["Ga", "8i", 0, 0, 0.1679], ["Ga", "16m", 0, 0.2484, 0.416]], "relaxed_in": "r²SCAN", "before_relaxation": {"source": "a calculated one from the Alexandria database", "space_group": "Fmmm", "cell": {"a": 6.537, "b": 8.676, "c": 14.976}, "sites": [["Sc", "8f", 0.25, 0.25, 0.25], ["Sc", "8g", 0.2495, 0, 0], ["Zn", "8i", 0, 0, 0.3333], ["Ga", "8i", 0, 0, 0.168], ["Ga", "16m", 0, 0.2485, 0.4161]]}}, "values": {"formation_energy_eV_per_atom": -0.611, "energy_above_hull_meV_per_atom": 10, "cohesive_energy_eV_per_atom": 3.62, "band_gap_eV": 0.0, "states_at_fermi_level_per_eV_per_atom": 0.44, "unenhanced_sommerfeld_coefficient_mJ_per_K2_per_mol_of_atoms": 1.05, "density_g_per_cm3": 5.81, "volume_Å3_per_atom": 17.37, "magnetic_order": "none", "dimensions_of_bonding": 3, "is_polar": false, "nearest_neighbours_Å": {"Zn–Ga": 2.44, "Sc–Ga": 2.96}, "neighbours": {"Sc1": "8 Ga at 2.96 Å, 4 Zn at 2.97 Å and 2 Sc at 3.30 Å", "Sc2": "10 Ga (4 at 2.96 and 6 at 2.98 Å), 2 Zn at 2.97 Å and 2 Sc at 3.30 and 3.31 Å", "Zn": "3 Ga (1 at 2.44 and 2 at 2.45 Å) and 6 Sc at 2.97 Å", "Ga1": "1 Zn at 2.44 Å, 2 Ga at 2.48 Å and 6 Sc (4 at 2.96 and 2 at 2.98 Å)", "Ga2": "1 Zn at 2.45 Å, 2 Ga at 2.48 Å and 6 Sc (4 at 2.96 and 2 at 2.98 Å)"}, "lowest_mixture_of_other_formulas": [{"formula": "ScGa2", "space_group": "Imma", "share_of_atoms": 0.5, "formation_energy_eV_per_atom": -0.624, "structure_is_from": "the Materials Project"}, {"formula": "ScZnGa", "space_group": "P6_3mc", "share_of_atoms": 0.5, "formation_energy_eV_per_atom": -0.617, "structure_is_from": "our own calculations"}], "energy_above_that_mixture_meV_per_atom": 10}, "notes_on_the_results": {"notes": ["Another structure of this formula, one built by analogy with a form of Lu₂CuGa₃, in space group P3m1, lies 9 meV per atom below the crystal. That structure has a formation energy of −0.619 eV per atom and 17.4 Å³ per atom, and is listed with 6 atoms in its primitive cell. On its own mesh of k-points, that structure's gap is zero in r²SCAN.", "The relaxed crystal is itself among the listed phases, one from Alexandria.", "No lower state came from starting with parallel or opposed spins."]}, "run_times": {"relaxation_and_ground_state": ["The learned potential PET-MAD, first guess at the structure, which DFT may not use (12 atoms): 12 s on 4 vCPUs (Intel Xeon).", "r²SCAN single point, 13 runs: from 6 s (12 atoms, 192 k-points, light settings) to 68 s (24 atoms, 96 k-points, spin-polarised, light settings) on 4 vCPUs, summing to 6.2 min.", "r²SCAN relaxation, 2 runs (12 atoms): 17 s (189 k-points, 5 steps) and 52 s (504 k-points, 4 steps) on 4 vCPUs (Intel Xeon 6975P-C).", "r²SCAN single point with band energies (12 atoms, 240 k-points, bands at 183 k-points): 31 s on 4 vCPUs (Intel Xeon 6975P-C).", "Together these used 32 vCPU-minutes."]}}